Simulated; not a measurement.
{"formula": "NaFe3(PO4)3", "space_group": "C2/c", "property": "electric field gradients and quadrupole couplings", "method": {"name": "r²SCAN+U (U = 2.5 eV on Fe)", "program": "dft", "known_error": "In our tests on 74 crystals, none a known magnet or with a U, 83 quadrupole couplings lay typically 10% from the measured ones, but small ones can be far off, and in four salts with nearly degenerate d orbitals Fe's Mössbauer splittings were mostly 1.6 to 3 times too large."}, "notes": ["The gradients are for atoms at rest. Vzz is the tensor's principal value of largest size. A coupling is the size of eQVzz/h, for the isotope's tabulated quadrupole moment Q (Stone, IAEA, INDC(NDS)-0833, 2021). A site's number counts its element's sites in the structure's order.", "The gradients are those of the magnetic state, whose order, uneven filling of the orbitals or slight distortion can give a site a gradient or an asymmetry that the structure's symmetry forbids. Where it makes a site's atoms differ, the largest is given. An NQR line leaves out the hyperfine field of that order, which would split it.", "The remaining notes are on the crystal's structure and ground state.", "In our tests on oxides, the gap in r²SCAN with a U missed measured ones by 0.5 eV on average, and was about as often too wide as too narrow.", "r²SCAN+U can choose the wrong magnetic order, or give one to a crystal that really has none."], "caution": "Some of these results are doubtful; see the notes after them.", "values": {"sites": {"Na": {"Vzz_1e21_V_per_m2": -1.69, "asymmetry": 0.94, "Vzz_axis": "at 15° to its shortest bond (to O)", "isotope": "23Na", "quadrupole_coupling_size_MHz": 4.24, "highest_NQR_line_MHz": 2.42}, "Fe1": {"Vzz_1e21_V_per_m2": -5.0, "asymmetry": 0.87}, "Fe2": {"Vzz_1e21_V_per_m2": 4.7, "asymmetry": 0.44}, "P1": {"Vzz_1e21_V_per_m2": -3.83, "asymmetry": 0.22}, "P2": {"Vzz_1e21_V_per_m2": -2.13, "asymmetry": 0.39}, "O1": {"Vzz_1e21_V_per_m2": 8.86, "asymmetry": 0.77, "isotope": "17O", "quadrupole_coupling_size_MHz": 5.49, "highest_NQR_line_MHz": 1.51}, "O2": {"Vzz_1e21_V_per_m2": 8.84, "asymmetry": 0.29, "isotope": "17O", "quadrupole_coupling_size_MHz": 5.47, "highest_NQR_line_MHz": 1.62}, "O3": {"Vzz_1e21_V_per_m2": 10.1, "asymmetry": 0.11, "isotope": "17O", "quadrupole_coupling_size_MHz": 6.22, "highest_NQR_line_MHz": 1.86}, "O4": {"Vzz_1e21_V_per_m2": 9.63, "asymmetry": 0.31, "isotope": "17O", "quadrupole_coupling_size_MHz": 5.96, "highest_NQR_line_MHz": 1.76}, "O5": {"Vzz_1e21_V_per_m2": 9.16, "asymmetry": 0.64, "isotope": "17O", "quadrupole_coupling_size_MHz": 5.67, "highest_NQR_line_MHz": 1.59}, "O6": {"Vzz_1e21_V_per_m2": 9.48, "asymmetry": 0.69, "isotope": "17O", "quadrupole_coupling_size_MHz": 5.87, "highest_NQR_line_MHz": 1.63}}}, "structure": {"cell": {"a": 11.592, "b": 12.354, "c": 6.477, "beta": 113.94}, "sites": [["Na", "4e", 0, 0.0008, 0.25], ["Fe", "4e", 0, 0.7152, 0.25], ["Fe", "8f", 0.2156, 0.1621, 0.6182], ["P", "4e", 0, 0.3125, 0.25], ["P", "8f", 0.2258, 0.1115, 0.1103], ["O", "8f", 0.0379, 0.2385, 0.4675], ["O", "8f", 0.1109, 0.3813, 0.2667], ["O", "8f", 0.1355, 0.3902, 0.851], ["O", "8f", 0.165, 0.0002, 0.1008], ["O", "8f", 0.1464, 0.1662, 0.8766], ["O", "8f", 0.2112, 0.1788, 0.2989]], "relaxed_in": "r²SCAN+U (U = 2.5 eV on Fe)", "starting_structure": "a measured one from the Crystallography Open Database"}, "ground_state": {"method": "r²SCAN+U", "program": "dft", "energy_above_hull_meV_per_atom": 36, "magnetic_order": "antiferromagnetic"}, "notes_on_the_results": {"notes": ["Where the asymmetry is near 1, Vzz's sign and axis say little.", "The remaining notes are on the crystal's structure and ground state.", "An atom of Fe has a shortest bond of 1.94 Å, against 2.12 in the starting structure."]}, "run_times": {"this_property": ["r²SCAN+U single point with electric field gradients (76 atoms, 48 k-points, spin-polarised): 4.2 min on 16 vCPUs (AMD EPYC)."]}}